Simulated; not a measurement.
{"formula": "C13H8Cl2O", "space_group": "C2/c", "property": "effective masses", "method": {"name": "r²SCAN+rVV10 without spin–orbit coupling or phonons, as the bare bands' conductivity masses, averaged over each edge's carriers at 300 K", "program": "The DFT code and BoltzTraP2 26.3.1"}, "notes": ["A carrier's mass is the harmonic mean over directions.", "The distance to the next band is the least at one k-point, among the states within 0.1 eV of the edge.", "A density-of-states mass gives the effective density of states at 300 K, and can lie under the conductivity mass where a band isn't parabolic.", "Coordinates of k are in the reciprocal axes of the conventional cell.", "The remaining notes are on the crystal's structure and ground state.", "In a crystal of molecules, the gap in r²SCAN+rVV10 was typically 35 to 45% narrower than by G₀W₀ in our tests."], "caution": "Some of these results are doubtful; see the notes after them.", "structure": {"cell": {"a": 24.245, "b": 5.984, "c": 7.226, "beta": 97.33}, "sites": [["C", "4e", 0, 0.0118, 0.25], ["C", "8f", 0.0531, 0.1371, 0.2922], ["C", "8f", 0.0549, 0.3495, 0.3726], ["C", "8f", 0.1031, 0.0362, 0.2589], ["C", "8f", 0.1047, 0.4622, 0.4161], ["C", "8f", 0.1533, 0.1478, 0.2991], ["C", "8f", 0.1534, 0.3615, 0.3761], ["H", "8f", 0.017, 0.4291, 0.4016], ["H", "8f", 0.1019, 0.1295, 0.6978], ["H", "8f", 0.1056, 0.3726, 0.9773], ["H", "8f", 0.1918, 0.0722, 0.2698], ["O", "4e", 0, 0.8068, 0.25], ["Cl", "8f", 0.2149, 0.4891, 0.9183]], "relaxed_in": "r²SCAN+rVV10", "starting_structure": "a measured one from the Crystallography Open Database"}, "values": {"electron_mass_mₑ": 5.9, "electron_masses_by_direction_mₑ": {"at 2° from c": 3.0, "along b": 7.5, "at 2° from the normal to the bc plane": 22}, "electron_density_of_states_mass_mₑ": 4.5, "effective_density_of_conduction_states_at_300_K_per_cm3": 2.4e+20, "conduction_bottom_at": "zone-boundary point k = (1, 0, 0)", "distance_to_the_next_conduction_band_eV": 0.35, "hole_mass_mₑ": 14, "hole_masses_by_direction_mₑ": {"at 3° from c": 8.7, "along b": 15, "at 3° from the normal to the bc plane": 38}, "hole_density_of_states_mass_mₑ": 9.4, "effective_density_of_valence_states_at_300_K_per_cm3": 7.2e+20, "valence_top_at": "Γ", "distance_to_the_next_valence_band_eV": 0.0}, "ground_state": {"method": "r²SCAN+rVV10", "program": "dft", "energy_above_hull_meV_per_atom": 220, "magnetic_order": "none"}, "notes_on_the_results": {"notes": ["The valence band comes within 0.02 eV of its top at the zone-boundary point k = (1, 0, 0) too.", "HSE06 puts a band edge in another valley, so the masses may differ from these."], "on_the_method": {"known_error": "We have no test on crystals of molecules or on bands as narrow as its electrons' and holes', whose masses depend strongly on the functional, and whose real carriers often hop as small polarons."}}, "run_times": {"this_property": ["r²SCAN+rVV10 single point with band energies, 6 runs (48 atoms, 25 k-points): from 9 s (bands at 1 k-point) to 68 s (bands at 320 k-points) on 16 vCPUs, summing to 2.6 min.", "BoltzTraP2, band interpolation and Boltzmann transport (48 atoms, 8 bands, 275 irreducible k-points): 5 s on 4 vCPUs (AMD EPYC).", "Together these used 42 vCPU-minutes."]}}